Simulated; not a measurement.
{"reaction": "[Zn(H₂O)₆]²⁺ + HPO₄²⁻ ⇌ [Zn(HPO₄)(H₂O)₅] + H₂O", "what": "Binding of HPO₄²⁻, to give Zn(II) with 1 × phosphate, at a net charge of 0", "ligand": {"name": "phosphate", "as_a_neutral_molecule": "H₃PO₄", "SMILES_without_its_movable_protons,_and_with_its_donors_numbered": "[O-:1]P([O-:2])([O-:3])=[O:4]"}, "about": "An equilibrium in water at 25 °C and infinite dilution, of the sort that decides what wet etches, cleans and polishes dissolve and keep in solution. A complex here has one central atom, and is given in its lowest form found, with whatever number of bound waters that has. Ions and ligands are crossed to fill series, so many of these species would really precipitate, polymerise or react further, or form too slowly to be seen, and none of that is considered.", "series": ["Binding of HPO₄²⁻, to give M(II) with 1 × phosphate, at a net charge of 0", "Binding of L, with a charge of −2, to give Zn(II) with 1 × L, at a net charge of 0", "Binding of HPO₄²⁻, to give Zn(II) with n × phosphate, at a net charge of +2 − 2n"], "method": {"solvent": "There are two models of the water, both inside a continuum. The fuller one gives each solute 12 explicit outer waters, beyond any that are bound to its centre. The other has no outer waters. The continuum has no hydrogen bonds, and hydrates small or highly charged ions too weakly, so without outer waters a reaction that neutralises charge is often too favourable by many powers of ten.", "structures": "The learned potential OrbMol-v2, with a cheap continuum and corrections from DFT, searched the number of bound waters, the donors, the protons' places, the shape and the conformation. The lowest forms were then relaxed in B3LYP-D4 by PySCF, in C-PCM water with SMD's radii, with def2-SVP on H to F, def2-TZVP on heavier atoms (less the main groups' f functions), and diffuse functions on N, chalcogens and halogens. They were ranked by their free energy in ωB97M-V, the main method, less 8 kJ/mol for each bound water, which is our estimate of its gain from outer waters. The lowest was given outer waters, as were any close second and any likely form with one or two more bound waters, which may last only among outer ones. The lowest of those was then taken, by that method and the potential's vibrations, or by DFT's own where those were in doubt. It's used in every method. The model with no outer waters uses the form from which that cluster was begun, which needn't be its own lowest. Except under its clusters, a species is described below as it is with no outer waters.", "outer_waters": "The learned potential searched about 250 arrangements of the outer waters on that form, and B3LYP-D4 relaxed the whole of the likeliest cluster in which the solute keeps its protons and ligands. Its vibrations are from one-sided differences of DFT's forces, less the potential's estimate of their anharmonic error. A solute X has the chemical potential of X(H₂O)₁₂, less that of (H₂O)₁₂ at a twelfth of the liquid's concentration. One minimum so stands for the liquid's many arrangements. Bound waters may come off as it relaxes, which leaves more than 12 outer ones, and those further ones are subtracted at water's own chemical potential. The solute's conformation isn't searched again among the waters, so it may keep an inner hydrogen bond that they would really open. A free ligand, or an ion with only water's ligands, usually has the mean of two or three independent searches. Any CCSD(T) value with outer waters is ωB97M-V's, plus what CCSD(T) changes in the reaction without them, in which each proton is for this counted as H₃O⁺ less H₂O. There is none if a species has another form among the waters.", "free_energies": "All methods share the terms for nuclear motion: a rigid rotor with B3LYP-D4's unscaled harmonic vibrations, from differences of its forces, with Grimme's free-rotor entropy for modes under about 100 cm⁻¹. Small imaginary wavenumbers, which waters' nearly free turns often give, count as real. The terms include the spin's multiplicity and the symmetry number, which for a complex and its clusters is that of its donors on the nearest ideal polyhedron, halved if it's chiral and its ligand isn't. A linear complex has the whole molecule's, if that is larger. Other forms, conformers and orbital degeneracy aren't counted. Solutes are at 1 mol/L, and water is the pure liquid.", "energies": "Final energies are single points by PySCF, in the def2-TZVPD basis with density fitting, in SMD's continuum of water at 25 °C, with SMD18's radii for Br and I and at least 2 Å for each metal. Elements past Kr have def2's scalar-relativistic core potentials, and there is no other relativity, no spin–orbit coupling and no counterpoise correction. The second continuum is C-PCM, with 1.2 times the van der Waals radii (1.32 Å for H, and at least 2.4 Å for metals) and no surface tensions. The values in a vacuum are on the same structures. There most ions with two or more negative charges don't bind their last electrons, which only the basis holds in. CCSD(T) is a composite estimate of its basis limit in a vacuum, with ωB97M-V's solvation energy added: Hartree–Fock in quadruple zeta, MP2's correlation extrapolated from triple and quadruple zeta (both by PySCF), and Psi4's DLPNO-CCSD(T) less its local MP2 in triple zeta, with its normal cut-offs, but for a tight one on pairs and looser ones on triples. The bases are jun-cc-pV(n+d)Z for H, B to F and Al to Cl, cc-pwCVnZ for the d block, and aug-cc-pwCVnZ less its highest diffuse shell for the heavier p block, with core potentials from Cu on. The d block's outer cores and the heavier p block's d shells are correlated, and other cores are frozen. On 14 small reactions of ours, the local approximation was 0.014 eV (0.6% of their mean size) from canonical CCSD(T) on average, and at most 0.04 eV (3%), and bound every complex a little too weakly.", "water": "With outer waters, a water molecule's chemical potential is the step from (H₂O)₁₂ to (H₂O)₁₃, by the means of about 16 searches of each. Without them, it's that of one molecule in the continuum, at 55.34 mol/L.", "properties": "Charges, spins and Wiberg's bond orders are of ωB97M-V's orbitals in SMD, in intrinsic atomic orbitals that are built on the free atoms' Hartree–Fock orbitals. The frontier levels are that calculation's too, where the lowest empty one is often a diffuse state, and the dipole is about the centre of mass.", "tests": "Of 464 species that were searched again with twice the starts, 13 came out over 14 kJ/mol lower with outer waters, which is 2.5 powers of ten in a constant, and 13 as much higher. The largest fall was 25 kJ/mol. Of 925 searches of outer waters on ions that had several, 1 ended over 25 kJ/mol above their middle one, or the lower of two. Such a stray is left out, but wouldn't be noticed in a complex with a ligand, which nearly always has only one. In 189 reactions with no outer waters, ωB97M-V/def2-QZVPPD was 2.9 kJ/mol from the main method on average (4.2% of their free energies' mean size). In 189 reactions with no outer waters, ωB97M-V by Psi4 was 0.9 kJ/mol from the main method on average (1.3% of their free energies' mean size).", "runs": "The runs below include those on rival forms, whose warnings needn't apply to the forms that are used."}, "results": [{"model": "with 12 outer waters", "equation": "[Zn(H₂O)₆]²⁺ + HPO₄²⁻ ⇌ [Zn(HPO₄)(H₂O)₅] + H₂O", "known_error": "Against 553 binding constants that were measured, or follow from measured constants, ωB97M-V's values with 12 outer waters were 2.5 powers of ten off on average (50% of their mean size), with a mean error of +1.8. The other methods' average misses were: PBE0-D3(BJ) 3.3, r²SCAN-D4 2.9, CCSD(T) 2.5 (on 131). Between like-charged cases that differ only in the ion or the ligand, the 2741 changes were off by 67% of their measured mean size, and 92% of the 1754 of a power of ten or more had the right sign. Within one oxidation state, the 2708 changes were off by 67% of their measured mean size, and 92% of the 1736 of a power of ten or more had the right sign. The check of ωB97M-V, whose marks were 2 powers of ten, 50% and 85%, was missed. For the 270 with a ligand that we class, like this one, as binding by one donor, the mean error was +0.3, with a standard deviation of 1.9. For the 77 with this case's charges, the mean error was +2.1, with a standard deviation of 2.1. For the 45 with this ion, the mean error was +2.7, with a standard deviation of 2.1. For the 30 with this ligand, the mean error was −0.5, with a standard deviation of 2.0.", "scatter": "Independent searches of one solute's outer waters scatter by about 6 kJ/mol, which here is a standard deviation of about 1.3 in the value.", "log₁₀ K of binding": {"ωB97M-V": 5.0, "PBE0-D3(BJ)": 6.0, "r²SCAN-D4": 5.4, "CCSD(T)": 5.7}, "agreement": "The 4 methods agree in sign, and span 1.0, or 20% of ωB97M-V's value. They share the structures and the model of the water, whose errors aren't in that spread."}, {"model": "with no outer waters", "equation": "[Zn(H₂O)₆]²⁺ + HPO₄²⁻ ⇌ [Zn(HPO₄)(H₂O)₅] + H₂O", "known_error": "Against 553 binding constants that were measured, or follow from measured constants, ωB97M-V's values with no outer waters were 9.3 powers of ten off on average (185% of their mean size), with a mean error of +9.3. The other methods' average misses were: PBE0-D3(BJ) 10.0, r²SCAN-D4 10.1, LC-ωPBE-D3(BJ) 10.4, CCSD(T) 9.1 (on 188). Between like-charged cases that differ only in the ion or the ligand, the 2741 changes were off by 121% of their measured mean size, and 93% of the 1754 of a power of ten or more had the right sign. Within one oxidation state, the 2708 changes were off by 120% of their measured mean size, and 93% of the 1736 of a power of ten or more had the right sign. The check of ωB97M-V, whose marks were 2 powers of ten, 50% and 85%, was missed. For the 270 with a ligand that we class, like this one, as binding by one donor, the mean error was +6.9, with a standard deviation of 5.1. For the 77 with this case's charges, the mean error was +10.2, with a standard deviation of 3.4. For the 45 with this ion, the mean error was +8.0, with a standard deviation of 5.3. For the 30 with this ligand, the mean error was +6.5, with a standard deviation of 3.8.", "log₁₀ K of binding": {"ωB97M-V": 12.8, "PBE0-D3(BJ)": 13.7, "r²SCAN-D4": 14.1, "LC-ωPBE-D3(BJ)": 13.0, "CCSD(T)": 13.4}, "agreement": "The 5 methods agree in sign, and span 1.3, or 10% of ωB97M-V's value. They share the structures and the model of the water, whose errors aren't in that spread.", "in_another_continuum": {"ωB97M-V in C-PCM": 21.1}}], "free_energy's_parts_kJ_per_mol": {"ωB97M-V energy in a vacuum": -1683.6, "ωB97M-V SMD solvation": 1581.7, "B3LYP-D4 nuclear motion, with spin and symmetry": 29.0, "total with no outer waters": -72.8, "ωB97M-V change to the model with outer waters": 44.2, "total with 12 outer waters": -28.6}, "species": [{"species": "[Zn(H₂O)₆]²⁺", "spin": "singlet", "coordination_number": 6, "shape": "octahedral", "bonds_to_the_centre": [{"donor": "H₂O", "B3LYP-D4_lengths_Å": [2.12, 2.12, 2.121, 2.125, 2.128, 2.128], "ωB97M-V_bond_orders": [0.11, 0.11, 0.11, 0.11, 0.11, 0.11]}], "ωB97M-V_charges_e": {"Zn": 1.58, "H₂O, on average": 0.07}, "most_positive_proton": {"on": "O", "ωB97M-V_charge_e": 0.436, "B3LYP-D4_bond_length_Å": 0.971}, "ωB97M-V_levels_eV": {"highest filled": -12.048, "lowest empty": 0.319}, "ωB97M-V_dipole_D": 6.14, "ωB97M-V_SMD_solvation_energy_kJ_per_mol": -912.2, "CCSD_T1_diagnostic": 0.0096, "B3LYP-D4_zero_point_energy_kJ_per_mol": 382.4, "B3LYP-D4_symmetric_stretch_of_the_bonds_to_the_centre_cm⁻¹": 347, "symmetry_number": 24, "searched": {"relaxations by the learned potential": 264, "constitutions ranked by DFT": 9, "forms that DFT began to relax": 6}, "other_forms": [{"form": "[Zn(H₂O)₅]²⁺", "spin": "singlet", "shape": "trigonal bipyramidal", "donors": {"H₂O": 5}, "free_energy_above_it_with_no_outer_waters_kJ_per_mol": {"ωB97M-V": 15.4, "PBE0-D3(BJ)": 12.4, "r²SCAN-D4": 18.5, "LC-ωPBE-D3(BJ)": 10.0}}], "its_clusters_with_outer_waters": [{"hydrogen_bonds_given_to_the_outer_waters": 12, "hydrogen_bonds_taken_from_them": 5, "ωB97M-V_charge_on_them_e": 0.56, "B3LYP-D4_bonds_to_the_centre_Å": {"H₂O": [2.102, 2.126, 2.15, 2.161, 2.169, 2.171]}, "ωB97M-V_chemical_potential_less_that_with_no_outer_waters_kJ_per_mol": -14.2}, {"hydrogen_bonds_given_to_the_outer_waters": 12, "hydrogen_bonds_taken_from_them": 5, "ωB97M-V_charge_on_them_e": 0.54, "B3LYP-D4_bonds_to_the_centre_Å": {"H₂O": [2.125, 2.137, 2.139, 2.141, 2.162, 2.184]}, "ωB97M-V_chemical_potential_less_that_with_no_outer_waters_kJ_per_mol": -15.3}, {"hydrogen_bonds_given_to_the_outer_waters": 11, "hydrogen_bonds_taken_from_them": 4, "ωB97M-V_charge_on_them_e": 0.56, "B3LYP-D4_bonds_to_the_centre_Å": {"H₂O": [2.119, 2.123, 2.126, 2.138, 2.162, 2.198]}, "ωB97M-V_chemical_potential_less_that_with_no_outer_waters_kJ_per_mol": -17.9}]}, {"species": "HPO₄²⁻", "spin": "singlet", "the_ligands'_movable_protons_are_on": {"phosphoryl O": 1}, "most_positive_proton": {"on": "O", "ωB97M-V_charge_e": 0.405, "B3LYP-D4_bond_length_Å": 0.97}, "ωB97M-V_most_negative_donor's_charge_e": -1.22, "ωB97M-V_levels_eV": {"highest filled": -8.876, "lowest empty": 1.12}, "ωB97M-V_dipole_D": 5.08, "ωB97M-V_SMD_solvation_energy_kJ_per_mol": -1017.7, "CCSD_T1_diagnostic": 0.0162, "B3LYP-D4_zero_point_energy_kJ_per_mol": 65.9, "symmetry_number": 1, "searched": {"relaxations by the learned potential": 176, "constitutions ranked by DFT": 1, "forms that DFT began to relax": 3}, "its_clusters_with_outer_waters": [{"hydrogen_bonds_given_to_the_outer_waters": 1, "hydrogen_bonds_taken_from_them": 10, "ωB97M-V_charge_on_them_e": -0.66, "ωB97M-V_chemical_potential_less_that_with_no_outer_waters_kJ_per_mol": -61.8}, {"hydrogen_bonds_given_to_the_outer_waters": 1, "hydrogen_bonds_taken_from_them": 8, "ωB97M-V_charge_on_them_e": -0.56, "ωB97M-V_chemical_potential_less_that_with_no_outer_waters_kJ_per_mol": -60.8}, {"hydrogen_bonds_given_to_the_outer_waters": 1, "hydrogen_bonds_taken_from_them": 10, "ωB97M-V_charge_on_them_e": -0.68, "ωB97M-V_chemical_potential_less_that_with_no_outer_waters_kJ_per_mol": -68.3}]}, {"species": "[Zn(HPO₄)(H₂O)₅]", "spin": "singlet", "coordination_number": 6, "shape": "octahedral", "opposite_each_other": ["H₂O and H₂O", "H₂O and H₂O", "H₂O and phosphoryl O of HPO₄"], "bonds_to_the_centre": [{"donor": "phosphoryl O of HPO₄", "B3LYP-D4_lengths_Å": [2.022], "ωB97M-V_bond_orders": [0.16]}, {"donor": "H₂O", "B3LYP-D4_lengths_Å": [2.153, 2.156, 2.156, 2.163, 2.169], "ωB97M-V_bond_orders": [0.11, 0.11, 0.1, 0.1, 0.11]}], "ωB97M-V_charges_e": {"Zn": 1.56, "HPO₄": -1.69, "H₂O, on average": 0.02}, "the_ligands'_movable_protons_are_on": {"phosphoryl O": 1}, "most_positive_proton": {"on": "O", "ωB97M-V_charge_e": 0.432, "B3LYP-D4_bond_length_Å": 0.971}, "ωB97M-V_levels_eV": {"highest filled": -9.653, "lowest empty": 0.449}, "ωB97M-V_dipole_D": 24.48, "ωB97M-V_SMD_solvation_energy_kJ_per_mol": -317.3, "CCSD_T1_diagnostic": 0.012, "B3LYP-D4_zero_point_energy_kJ_per_mol": 392.9, "symmetry_number": 4, "searched": {"relaxations by the learned potential": 660, "constitutions ranked by DFT": 77, "forms that DFT began to relax": 22}, "other_forms": [{"form": "[Zn(HPO₄)(H₂O)₄]", "spin": "singlet", "shape": "trigonal bipyramidal", "donors": {"phosphoryl O of HPO₄": 1, "H₂O": 4}, "the_ligands'_movable_protons_are_on": {"phosphoryl O": 1}, "free_energy_above_it_with_no_outer_waters_kJ_per_mol": {"ωB97M-V": 8.4, "PBE0-D3(BJ)": 4.4, "r²SCAN-D4": 10.0, "LC-ωPBE-D3(BJ)": 2.6}}, {"form": "[Zn(HPO₄)(H₂O)₃]", "spin": "singlet", "shape": "tetrahedral", "donors": {"phosphoryl O of HPO₄": 1, "H₂O": 3}, "the_ligands'_movable_protons_are_on": {"phosphoryl O": 1}, "free_energy_above_it_with_no_outer_waters_kJ_per_mol": {"ωB97M-V": 21.8, "PBE0-D3(BJ)": 14.7, "r²SCAN-D4": 27.2, "LC-ωPBE-D3(BJ)": 10.0}}], "B3LYP-D4_harmonic_wavenumbers_cm⁻¹": "35 50 69 80 93 95 106 119 126 127 130 136 152 183 210 218 233 249 281 287 291 322 380 391 395 396 401 409 419 484 520 523 532 533 545 577 584 790 942 958 980 1008 1033 1100 1570 1576 1579 1594 1602 3053 3106 3750 3752 3754 3770 3803 3804 3826 3829 3829", "B3LYP-D4_atoms_Å": "Zn 0.000 0.000 0.000; O 0.748 1.877 0.078; P 1.970 2.237 -0.797; O 2.262 3.819 -0.555; O 1.647 2.133 -2.278; O 3.195 1.445 -0.356; O -2.027 0.727 -0.106; O -0.236 -0.151 2.144; O -0.842 -1.975 -0.152; O 0.113 -0.046 -2.165; O 1.974 -0.838 0.219; H 0.458 -0.683 2.567; H 0.647 0.776 -2.381; H -2.146 1.591 0.323; H 2.583 -0.062 0.020; H -0.582 -2.440 -0.964; H -1.074 -0.539 2.444; H 2.180 -1.514 -0.446; H -2.693 0.147 0.296; H -0.757 0.087 -2.572; H 2.570 4.014 0.346; H -0.587 -2.569 0.573", "its_clusters_with_outer_waters": [{"hydrogen_bonds_given_to_the_outer_waters": 9, "hydrogen_bonds_taken_from_them": 9, "ωB97M-V_charge_on_them_e": 0.03, "B3LYP-D4_bonds_to_the_centre_Å": {"phosphoryl O of HPO₄": [2.066], "H₂O": [2.136, 2.145, 2.157, 2.184, 2.202]}, "ωB97M-V_chemical_potential_less_that_with_no_outer_waters_kJ_per_mol": -44.3}], "the_first_cluster's_B3LYP-D4_atoms_Å": "Zn 0.000 0.000 0.000; O 0.564 1.962 0.321; P 1.827 2.545 -0.344; O 1.982 4.052 0.179; O 1.663 2.629 -1.857; O 3.061 1.751 0.100; O -2.042 0.531 0.383; O 0.330 -0.433 2.115; O -0.648 -2.006 -0.456; O -0.180 0.502 -2.137; O 2.000 -0.709 -0.246; H 1.148 0.058 2.387; H 0.505 1.201 -2.254; H -2.155 0.696 1.349; H 2.567 0.089 -0.108; H -0.353 -2.259 -1.361; H -0.405 -0.036 2.636; H 2.256 -1.048 -1.143; H -2.654 -0.215 0.160; H -1.041 0.991 -2.226; H 2.052 4.084 1.176; H -0.229 -2.620 0.198; O -3.375 -1.701 -0.422; H -3.820 -2.216 0.268; H -2.450 -2.042 -0.446; O -0.602 4.065 -2.433; H 0.244 3.580 -2.250; H -0.582 4.831 -1.841; O 5.299 1.478 -1.374; H 4.506 1.594 -0.787; H 5.723 0.664 -1.063; O -1.824 0.985 3.067; H -2.453 0.992 3.803; H -1.503 1.916 2.944; O 2.788 -1.502 -2.719; H 1.909 -1.755 -3.069; H 2.958 -0.586 -3.052; O -0.688 3.284 2.266; H -1.259 3.977 1.902; H -0.270 2.832 1.479; O 0.519 -3.170 1.696; H -0.066 -3.689 2.268; H 0.484 -2.252 2.052; O -2.410 2.032 -1.993; H -1.850 2.844 -2.053; H -2.415 1.775 -1.050; O 3.376 1.112 -3.387; H 4.178 1.185 -2.823; H 2.719 1.659 -2.891; O 0.079 -2.014 -3.110; H -0.101 -1.053 -2.973; H -0.485 -2.298 -3.845; O 1.963 3.872 2.883; H 2.259 2.940 2.972; H 0.983 3.794 2.862; O 2.567 1.078 2.684; H 2.869 1.277 1.759; H 3.320 0.659 3.126"}], "run_times": ["a search by a learned potential (OrbMol-v2, with a cheap continuum), with single points by B3LYP-D4 in C-PCM water in PySCF, 3 runs (3 to 22 atoms): 18 to 226 s each on 8 vCPUs (AMD EPYC).", "relaxation of the likeliest forms by B3LYP-D4 in C-PCM water, in PySCF, 4 runs (19 to 22 atoms): 412 to 850 s each on 8 vCPUs (AMD EPYC).", "a search by a learned potential (OrbMol-v2, with a cheap continuum), with single points and forces by B3LYP-D4 in C-PCM water in PySCF (19 atoms): 164 s on 8 vCPUs (AMD EPYC).", "relaxation of the likeliest forms by B3LYP-D4 in C-PCM water, in PySCF, 2 runs (3 to 6 atoms): 17 to 89 s each on 4 vCPUs (AMD EPYC, Intel Xeon).", "vibrations by B3LYP-D4 in C-PCM water, in PySCF, 2 runs (3 to 6 atoms): 5 to 32 s each on 4 vCPUs (AMD EPYC).", "def2-TZVPD single points in PySCF, in four functionals in SMD water, and in ωB97M-V also in C-PCM and a vacuum, 13 runs (3 to 22 atoms): 11 to 709 s each on 4 vCPUs (AMD EPYC, Intel Xeon).", "vibrations by B3LYP-D4 in C-PCM water, in PySCF, 5 runs (16 to 22 atoms): 155 to 589 s each on 16 vCPUs (AMD EPYC).", "a search of outer waters by a learned potential (OrbMol-v2, with a cheap continuum), 7 runs (42 to 58 atoms): 477 to 1,517 s each on 32 vCPUs (AMD EPYC, Intel Xeon).", "relaxation with outer waters by B3LYP-D4 in C-PCM water, in PySCF, 7 runs (42 to 58 atoms): 444 to 1,096 s each on 16 vCPUs (AMD EPYC).", "vibrations with outer waters by B3LYP-D4 in C-PCM water, in PySCF, 12 runs (42 to 58 atoms): 1,220 to 2,474 s each on 32 vCPUs (AMD EPYC, Intel Xeon).", "def2-TZVPD single points in PySCF, in three functionals in SMD water, 6 runs (42 to 55 atoms): 458 to 1,275 s each on 16 vCPUs (AMD EPYC, Intel Xeon).", "a search by a learned potential (OrbMol-v2, with a cheap continuum), with single points by B3LYP-D4 in C-PCM water in PySCF (22 atoms): 274 s on 16 vCPUs (AMD EPYC).", "a search by a learned potential (OrbMol-v2, with a cheap continuum), with single points and forces by B3LYP-D4 in C-PCM water in PySCF, 2 runs (22 atoms): 345 to 696 s each on 16 vCPUs (AMD EPYC, Intel Xeon).", "def2-TZVPD single points in PySCF, in three functionals in SMD water (58 atoms): 1,072 s on 32 vCPUs (AMD EPYC)."]}